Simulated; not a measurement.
{"formula": "ZrS2I2", "space_group": "P-1", "property": "relaxed structure and formation energy", "method": {"name": "r²SCAN+rVV10", "program": "dft", "known_error": "On layered crystals in our tests, it missed measured formation enthalpies by 0.08 eV per atom and volumes by 1.9% on average. Its competing phases and elements may have used any of our builds. Put on one zero, their energies agreed within 0.13 meV per atom in nine of ten, but about one magnetic run in fifty ended in another state."}, "notes": ["The values with spin–orbit coupling rest on a further run, with no atom moved. All the others leave it out.", "The hull is built from a list of measured and predicted phases of these elements, in the same method. Most of those were relaxed by a learned potential and then loosely by DFT, which in a few left the potential's cell as it was.", "In our tests the cohesive energies of 22 transition metals missed by 0.4 eV per atom on average, and a compound carries its elements' errors in proportion.", "A label such as S1 counts that element's sites, in the structure's order.", "Our list of phases has no other structure of this formula, so none was compared.", "The gap in r²SCAN+rVV10 is typically 20 to 30% too narrow, by our tests."], "values": {"formation_energy_eV_per_atom": -1.114, "energy_above_hull_meV_per_atom": 7, "cohesive_energy_eV_per_atom": 4.12, "band_gap_eV": 1.45, "gap_is_direct": false, "least_direct_gap_eV": 1.49, "density_g_per_cm3": 4.4, "volume_Å3_per_atom": 30.88, "magnetic_order": "none", "formation_energy_with_spin_orbit_eV_per_atom": -1.105, "band_gap_with_spin_orbit_eV": 1.42, "least_direct_gap_with_spin_orbit_eV": 1.45, "dimensions_of_bonding": 2, "is_polar": false, "nearest_neighbours_Å": {"S–S": 2.06, "Zr–S": 2.59, "Zr–I": 2.94}, "neighbours": {"Zr": "4 S (1 at 2.59, 1 at 2.60 and 2 at 2.61 Å) and 4 I (1 at 2.94, 1 at 2.95 and 2 at 3.05 Å)", "S1": "1 S at 2.06 Å and 2 Zr at 2.61 Å", "S2": "1 S at 2.06 Å and 2 Zr at 2.59 and 2.60 Å", "I1": "2 Zr at 2.95 and 3.05 Å (101° apart)", "I2": "2 Zr at 2.94 and 3.05 Å (100° apart)"}, "shortest_distances_of_other_pairs_Å": {"Zr–Zr": 3.37}, "lowest_mixture_of_other_formulas": [{"formula": "ZrS3", "space_group": "P2_1/m", "share_of_atoms": 0.533, "formation_energy_eV_per_atom": -1.439, "structure_is_from": "the Materials Project"}, {"formula": "ZrI4", "space_group": "P2/c", "share_of_atoms": 0.333, "formation_energy_eV_per_atom": -1.061, "structure_is_from": "the Materials Project"}, {"formula": "I2", "share_of_atoms": 0.133}], "energy_above_that_mixture_meV_per_atom": 7}, "structure": {"cell": {"a": 7.163, "b": 7.181, "c": 7.864, "alpha": 67.21, "beta": 63.23, "gamma": 61.18}, "sites": [["Zr", "2i", 0.1369, 0.1347, 0.0015], ["S", "2i", 0.1326, 0.0498, 0.7097], ["S", "2i", 0.2915, 0.7776, 0.8878], ["I", "2i", 0.0321, 0.4136, 0.2513], ["I", "2i", 0.4329, 0.81, 0.2532]], "relaxed_in": "r²SCAN+rVV10", "before_relaxation": {"source": "a calculated one from the Alexandria database", "space_group": "P-1", "cell": {"a": 7.271, "b": 7.276, "c": 8.583, "alpha": 68.77, "beta": 65.32, "gamma": 61.31}, "sites": [["Zr", "2i", 0.1368, 0.1364, 0.0002], ["S", "2i", 0.1203, 0.0425, 0.7383], ["S", "2i", 0.2818, 0.7796, 0.9011], ["I", "2i", 0.0315, 0.421, 0.2281], ["I", "2i", 0.4374, 0.8264, 0.2284]]}}, "notes_on_the_results": {"notes": ["DFT reaches this structure both by itself and after a learned potential has taken the relaxation's first steps. No distortion of lower symmetry was looked for, except any that an order of spins or orbitals brings, so the crystal may be unstable against one.", "Through its 4 S and 4 I, Zr shares a face with 1 Zr, and edges with 2 Zr.", "The strongest bonds, judged by their lengths, form layers, and the shortest contact between those is S–I at 3.68 Å.", "The formation energy is relative to ω-Zr (lower in r²SCAN+rVV10 than its usual form), orthorhombic S₈ and solid I₂.", "The relaxed crystal is itself among the listed phases, one from Alexandria.", "No moments survive from a start with parallel spins.", "The band gap is indirect, from a point near k = (0.14, −0.22, 0.47) to a point near k = (0.21, −0.11, 0.26). At their nearest, the two edges' k-points lie 0.26 Å⁻¹ apart. The least direct gap lies at a point near k = (0.32, −0.09, 0.43). Here k is in the reciprocal axes of the conventional cell."]}, "run_times": {"relaxation_and_ground_state": ["The learned potential PET-MAD, first guess at the structure, which DFT may not use (10 atoms): 14 s on 4 vCPUs (AMD EPYC).", "r²SCAN+rVV10 single point, 2 runs (10 atoms, 36 k-points, spin-polarised): 9 to 12 s each on 16 vCPUs (Intel Xeon).", "r²SCAN+rVV10 single point (10 atoms, 3×3×3 k-mesh): 14 s on 4 vCPUs (Intel Xeon).", "r²SCAN+rVV10 relaxation, 4 runs (10 atoms): from 7 s (3×3×3 k-mesh, 2 steps) to 15 s (150 k-points, 2 steps) on 16 vCPUs (Intel Xeon), summing to 45 s.", "r²SCAN+rVV10 single point with band energies, 3 runs (10 atoms, 48 k-points): from 6 s (bands at 30 k-points) to 12 s (bands at 54 k-points) on 16 vCPUs (Intel Xeon), summing to 29 s.", "r²SCAN+rVV10+SOC single point with band energies (10 atoms, 3×3×3 k-mesh, bands at 15 k-points): 17 s on 16 vCPUs (Intel Xeon).", "Together these used 32 vCPU-minutes."]}}